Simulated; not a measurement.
{"material": "amorphous SiO₂/largely crystalline HfO₂ with an oxide layer of 75% Sc and 25% Y", "family": "dipole layers between amorphous silica and largely crystalline hafnia", "design": {"dopant": "Y", "codopant": "Sc", "share": 75}, "added_cations_1e14_per_cm2": {"Sc": 5.44, "Y": 1.81}, "method": "Learned potentials made this structure. NEP89 quenched the two films, and PET-MAD relaxed them, and then, with every mass set to 25 u, melted the middle of the stack at 5000 K, held it at 3200 K for 4.5 ps, cooled it to 1400 K in 9 ps and then to 100 K, and relaxed it. r²SCAN at 500 eV (PAW, Γ point, dipole correction) then relaxed it for up to 12 steps, towards 0.12 eV/Å. Atoms tagged 0 stayed where the potentials put them, and those tagged 2 moved as one body. The undoped stacks' and crystalline oxides' values were calculated beforehand in the DFT code, with the same PAW files. A threshold shift is the vacuum step of a blank, which is the same stack with a layer of HfO₂, less this stack's.", "check_against_measurements": "This method missed its check: for six elements, differences between mean shifts were 0.32 V off, where 0.25 was allowed and predicting no change gives 0.44. That supports a large change's direction, and not its size. The other quantities are unchecked. Measured with Sc alone, in other stacks: −0.05 V for a whole film of its oxide, with fixed charge taken out (Adachi et al., ECS Transactions 11(4), 157, 2007). Measured with Y alone, in other stacks: −0.14 V for 0.1 nm of its oxide, and −0.22 V for 0.7 nm (Zheng et al., IEEE Transactions on Electron Devices, 2022).", "limits": "There is no silicon channel, gate metal or fixed charge, and the layer was put at the interface by hand. The potentials have no explicit long-range electrostatics. PET-MAD's energies favour large dipoles more than r²SCAN's do, so it probably exaggerates differences between layers. The slab's free faces can set its gap. The melt's height is fixed by an assumed volume for each oxide, which the added thickness mostly repeats.", "note": "This is one small glass. Its step scatters from glass to glass by 0.6 to 1.2 V, depending on the layer, so only the mean of many is a prediction. A state's shares are as the DFT code divides it among the atoms, and another division would give other shares.", "zero_of_the_shifts": "The blank only adds HfO₂ to HfO₂, which should shift nothing, yet its vacuum step lies 0.26 ± 0.05 V from that of the stack with no layer, for an unknown cause. So the zero of these shifts is unsure by about that much, and those from the blank were mostly more negative than the measured ones. This layer's mean shift is negative from the blank and positive from the stack with no layer, so the calculation doesn't show which way it moves a threshold.", "threshold_shift_of_all_cells_V": {"mean": -0.136, "standard_error": 0.066, "cells": 128, "mean_from_the_stack_with_no_layer": 0.129}, "r2SCAN": {"vacuum_step_hafnia_less_silica_eV": -1.666, "slab_gap_eV": 4.486, "highest_filled_state_shares": {"O": 0.94, "Si": 0.0, "Hf": 0.01, "Sc": 0.04, "Y": 0.0}, "lowest_empty_state_shares": {"O": 0.42, "Si": 0.01, "Hf": 0.35, "Sc": 0.21, "Y": 0.02}, "threshold_shift_V": 0.436, "largest_force_left_eV_per_angstrom": 0.061, "dopants": {"Sc": {"effective_coordination_number": 4.46, "oxygen_bond_angstrom": 2.052, "share_of_its_oxygens_on_Si": 0.18, "share_of_its_oxygens_on_Hf": 0.68}, "Y": {"effective_coordination_number": 5.79, "oxygen_bond_angstrom": 2.304, "share_of_its_oxygens_on_Si": 0.25, "share_of_its_oxygens_on_Hf": 0.67}}, "Si_O_Si_bridges": 44, "oxygens_on_one_Si": 8, "O_O_bonds": 0}, "structure_from_the_learned_potentials": {"cell_angstrom": [10.5, 10.5, 29.0], "elements": "O Si O O Si Si O O O O O Si O Si O Si O O Si O O O O Si Si O Si O Si O Si O O O Si Si O O Si O O O Si O Si O Si Si Si O O O Si Si O O O Si O O O O O O O Si O O O O O O O O O Hf Hf O O O O O O O O Hf O O O O O O O Hf O O O O O O Hf Hf O O O O Hf O Hf Hf O O O Hf Hf O O O O Hf O O O Hf O Hf O O O Hf Hf Hf O Hf O Hf O Hf Hf Hf Hf O O Hf O O O O Sc O O Sc O Sc O O Sc O O Sc Y O Y Sc", "tags": "10000011001001100010110110111100101010111001000100110000111000100000101021221112222212211222121221111221111112211112122111212222222222111122111111111111111111111111", "positions_angstrom": [[8.378, 9.441, 9.666], [5.124, 1.172, 6.261], [5.323, 3.706, 8.599], [8.865, 1.651, 5.964], [7.66, 2.62, 6.482], [10.136, 1.412, 6.934], [3.12, 3.409, 14.86], [3.945, 0.368, 10.441], [8.237, 4.099, 6.23], [4.528, 6.225, 8.605], [10.399, 8.547, 12.161], [8.641, 9.618, 8.09], [7.549, 8.554, 5.239], [5.362, 0.621, 11.199], [3.175, 2.687, 12.161], [0.167, 6.698, 8.625], [8.772, 8.165, 7.388], [3.753, 8.69, 9.066], [2.932, 10.033, 9.481], [9.89, 0.076, 7.812], [9.96, 4.236, 10.217], [5.257, 0.994, 12.758], [0.75, 8.021, 7.828], [9.579, 7.32, 11.546], [1.077, 9.66, 11.894], [2.434, 0.303, 8.124], [7.227, 8.711, 10.553], [8.012, 7.73, 11.574], [2.443, 3.518, 11.044], [3.332, 4.393, 10.024], [5.025, 7.752, 8.649], [9.002, 6.321, 5.42], [6.12, 1.767, 10.318], [10.246, 2.674, 7.962], [9.61, 1.53, 12.036], [6.013, 2.256, 8.795], [0.442, 0.609, 12.329], [3.163, 4.462, 7.201], [10.403, 2.781, 9.583], [1.475, 4.623, 11.96], [6.276, 9.774, 11.274], [3.552, 1.296, 5.88], [1.809, 5.321, 6.899], [2.256, 9.203, 12.864], [9.44, 5.14, 6.448], [1.423, 5.681, 8.452], [2.34, 0.419, 6.515], [10.317, 4.469, 11.792], [8.935, 7.883, 5.78], [7.305, 10.165, 7.366], [1.597, 9.701, 10.348], [9.903, 3.109, 12.601], [4.047, 4.688, 8.593], [1.264, 8.144, 6.279], [5.156, 1.198, 7.898], [0.493, 4.634, 6.179], [6.264, 7.792, 9.661], [3.628, 3.844, 16.332], [9.527, 1.688, 10.395], [9.471, 5.82, 7.926], [0.996, 1.225, 6.109], [10.416, 8.448, 5.376], [9.694, 5.872, 12.318], [2.024, 6.709, 6.033], [6.22, 2.295, 5.77], [6.49, 9.203, 6.318], [7.465, 2.416, 8.087], [5.609, 8.139, 7.173], [10.209, 7.101, 10.082], [2.268, 9.375, 5.992], [1.45, 2.642, 10.081], [5.518, 10.246, 5.583], [4.438, 5.093, 23.711], [2.512, 5.116, 16.536], [6.923, 10.342, 21.944], [8.398, 3.343, 23.33], [9.457, 6.96, 19.589], [5.082, 8.612, 20.047], [8.356, 10.451, 17.739], [1.673, 3.339, 21.945], [4.441, 8.591, 23.708], [6.92, 3.344, 21.948], [9.645, 3.351, 21.743], [4.441, 1.592, 23.708], [3.553, 8.506, 15.964], [5.808, 5.093, 22.238], [4.398, 10.344, 21.751], [0.196, 6.702, 17.948], [5.628, 5.109, 20.107], [1.673, 6.839, 21.947], [1.998, 1.587, 23.758], [9.693, 1.594, 23.697], [0.395, 10.412, 18.196], [0.56, 5.09, 22.23], [10.494, 8.989, 15.511], [7.252, 8.594, 23.759], [1.998, 5.087, 23.76], [0.401, 1.69, 20.021], [2.85, 0.231, 14.991], [5.657, 1.535, 20.113], [1.676, 1.562, 18.342], [0.563, 8.588, 22.227], [4.394, 6.845, 21.752], [3.029, 6.954, 18.253], [8.699, 1.471, 15.474], [8.207, 8.556, 19.474], [7.055, 1.574, 18.47], [3.152, 4.911, 19.69], [4.376, 10.346, 16.292], [0.563, 1.589, 22.227], [7.254, 1.592, 23.758], [3.817, 6.315, 14.445], [0.593, 3.555, 18.138], [9.506, 10.196, 19.641], [4.438, 3.333, 19.592], [1.998, 8.59, 23.758], [0.716, 1.691, 16.412], [6.922, 6.842, 21.948], [1.676, 10.34, 21.942], [4.044, 6.659, 16.428], [6.251, 9.477, 15.77], [3.346, 2.9, 17.624], [9.691, 5.095, 23.704], [9.573, 3.402, 19.594], [9.693, 8.591, 23.699], [8.399, 6.841, 23.331], [4.393, 3.348, 21.753], [9.646, 6.843, 21.743], [7.251, 5.092, 23.761], [3.144, 3.338, 23.337], [8.399, 10.341, 23.328], [5.81, 1.592, 22.236], [9.649, 10.343, 21.743], [3.145, 10.338, 23.334], [3.12, 0.039, 17.971], [4.501, 6.705, 19.616], [3.119, 1.72, 19.858], [1.62, 5.359, 18.476], [3.145, 6.838, 23.337], [5.811, 8.593, 22.236], [4.33, 0.011, 19.62], [0.354, 5.165, 20.125], [8.431, 5.18, 19.306], [9.942, 0.139, 16.398], [0.206, 8.563, 20.164], [8.203, 7.245, 17.03], [5.163, 1.471, 15.352], [5.63, 6.956, 17.806], [3.656, 1.678, 13.862], [5.994, 3.242, 18.273], [9.095, 4.969, 15.946], [7.021, 8.709, 17.569], [8.379, 1.553, 19.922], [1.933, 8.747, 14.72], [8.308, 0.933, 12.682], [8.503, 2.973, 17.801], [2.294, 5.313, 14.106], [1.074, 6.707, 14.765], [5.702, 0.001, 18.089], [9.944, 6.845, 16.049], [7.203, 5.095, 17.458], [5.005, 4.722, 16.41], [6.933, 0.614, 14.301], [9.715, 3.122, 16.223]]}, "structure_after_r2SCAN": {"cell_angstrom": [10.5, 10.5, 29.0], "elements": "O Si O O Si Si O O O O O Si O Si O Si O O Si O O O O Si Si O Si O Si O Si O O O Si Si O O Si O O O Si O Si O Si Si Si O O O Si Si O O O Si O O O O O O O Si O O O O O O O O O Hf Hf O O O O O O O O Hf O O O O O O O Hf O O O O O O Hf Hf O O O O Hf O Hf Hf O O O Hf Hf O O O O Hf O O O Hf O Hf O O O Hf Hf Hf O Hf O Hf O Hf Hf Hf Hf O O Hf O O O O Sc O O Sc O Sc O O Sc O O Sc Y O Y Sc", "tags": "10000011001001100010110110111100101010111001000100110000111000100000101021221112222212211222121221111221111112211112122111212222222222111122111111111111111111111111", "positions_angstrom": [[8.376, 9.447, 9.667], [5.124, 1.172, 6.261], [5.323, 3.706, 8.599], [8.865, 1.651, 5.964], [7.66, 2.62, 6.482], [10.136, 1.412, 6.934], [3.256, 3.718, 14.737], [3.938, 0.365, 10.455], [8.237, 4.099, 6.23], [4.528, 6.225, 8.605], [10.442, 8.564, 12.159], [8.641, 9.618, 8.09], [7.549, 8.554, 5.239], [5.36, 0.622, 11.204], [3.194, 2.733, 12.091], [0.167, 6.698, 8.625], [8.772, 8.165, 7.388], [3.753, 8.69, 9.066], [2.937, 10.034, 9.476], [9.89, 0.076, 7.812], [9.944, 4.263, 10.21], [5.282, 1.055, 12.753], [0.75, 8.021, 7.828], [9.602, 7.348, 11.546], [1.096, 9.702, 11.862], [2.434, 0.303, 8.124], [7.226, 8.719, 10.556], [8.035, 7.75, 11.576], [2.429, 3.57, 11.012], [3.331, 4.445, 10.019], [5.025, 7.752, 8.649], [9.002, 6.321, 5.42], [6.118, 1.762, 10.313], [10.246, 2.674, 7.962], [9.636, 1.565, 12.006], [6.013, 2.256, 8.795], [0.461, 0.647, 12.3], [3.163, 4.462, 7.201], [10.398, 2.813, 9.57], [1.479, 4.67, 11.927], [6.273, 9.779, 11.278], [3.552, 1.296, 5.88], [1.809, 5.321, 6.899], [2.316, 9.321, 12.811], [9.44, 5.14, 6.448], [1.423, 5.681, 8.452], [2.34, 0.419, 6.515], [10.326, 4.502, 11.775], [8.935, 7.883, 5.78], [7.305, 10.165, 7.366], [1.584, 9.706, 10.313], [9.925, 3.139, 12.583], [4.047, 4.688, 8.593], [1.264, 8.144, 6.279], [5.156, 1.198, 7.898], [0.493, 4.634, 6.179], [6.265, 7.797, 9.665], [3.79, 4.14, 16.205], [9.532, 1.714, 10.376], [9.471, 5.82, 7.926], [0.996, 1.225, 6.109], [10.416, 8.448, 5.376], [9.724, 5.903, 12.333], [2.024, 6.709, 6.033], [6.22, 2.295, 5.77], [6.49, 9.203, 6.318], [7.465, 2.416, 8.087], [5.609, 8.139, 7.173], [10.22, 7.102, 10.084], [2.268, 9.375, 5.992], [1.446, 2.688, 10.057], [5.518, 10.246, 5.583], [4.584, 5.466, 23.61], [2.672, 5.41, 16.435], [7.068, 10.715, 21.843], [8.543, 3.716, 23.23], [9.617, 7.314, 19.488], [5.253, 8.97, 19.937], [8.48, 10.785, 17.666], [1.818, 3.712, 21.844], [4.586, 8.964, 23.607], [7.065, 3.716, 21.847], [9.791, 3.724, 21.642], [4.586, 1.965, 23.607], [3.703, 8.799, 15.908], [5.953, 5.466, 22.137], [4.544, 10.717, 21.65], [0.342, 7.05, 17.841], [5.771, 5.474, 20.01], [1.818, 7.212, 21.846], [2.144, 1.96, 23.657], [9.838, 1.967, 23.596], [0.521, 10.774, 18.099], [0.705, 5.463, 22.129], [10.599, 9.305, 15.443], [7.398, 8.966, 23.658], [2.143, 5.46, 23.659], [0.552, 2.057, 19.923], [2.92, 0.486, 14.949], [5.804, 1.897, 20.016], [1.808, 1.914, 18.245], [0.708, 8.961, 22.127], [4.54, 7.218, 21.652], [3.171, 7.288, 18.144], [8.786, 1.789, 15.403], [8.357, 8.902, 19.399], [7.202, 1.924, 18.381], [3.302, 5.253, 19.563], [4.476, 10.64, 16.246], [0.708, 1.962, 22.126], [7.399, 1.964, 23.657], [3.911, 6.633, 14.347], [0.738, 3.905, 18.028], [9.646, 10.549, 19.547], [4.585, 3.686, 19.486], [2.144, 8.963, 23.658], [0.83, 2.026, 16.305], [7.067, 7.215, 21.848], [1.821, 10.713, 21.841], [4.192, 6.952, 16.328], [6.359, 9.779, 15.73], [3.506, 3.206, 17.503], [9.837, 5.468, 23.603], [9.726, 3.761, 19.489], [9.838, 8.964, 23.598], [8.544, 7.214, 23.231], [4.538, 3.721, 21.652], [9.791, 7.216, 21.642], [7.396, 5.465, 23.66], [3.289, 3.711, 23.236], [8.544, 10.714, 23.228], [5.956, 1.965, 22.136], [9.794, 10.716, 21.642], [3.291, 10.711, 23.233], [3.231, 0.361, 17.909], [4.648, 7.057, 19.51], [3.261, 2.084, 19.76], [1.764, 5.707, 18.359], [3.29, 7.211, 23.236], [5.956, 8.966, 22.135], [4.468, 0.373, 19.535], [0.518, 5.535, 20.022], [8.594, 5.534, 19.209], [10.064, 0.47, 16.31], [0.363, 8.93, 20.057], [8.328, 7.584, 16.978], [5.231, 1.778, 15.306], [5.773, 7.272, 17.712], [3.728, 1.907, 13.816], [6.152, 3.599, 18.186], [9.217, 5.301, 15.869], [7.136, 9.028, 17.537], [8.521, 1.916, 19.833], [2.052, 9.009, 14.691], [8.341, 0.95, 12.645], [8.656, 3.321, 17.713], [2.401, 5.616, 14.034], [1.196, 6.995, 14.746], [5.824, 0.359, 18.009], [10.049, 7.187, 15.957], [7.37, 5.427, 17.356], [5.163, 5.024, 16.272], [7.0, 0.874, 14.288], [9.834, 3.446, 16.109]]}, "run_times": ["melt and quench of 2 cells with the learned potential PET-MAD, 64 runs (164 atoms): 3,015 to 5,520 s each on 4 vCPUs (AMD EPYC, Intel Xeon).", "r²SCAN relaxation, 128 runs (164 atoms): 101 to 997 s each on 16 vCPUs (AMD EPYC, Intel Xeon).", "HSE06 single point, 4 runs (164 atoms): 421 to 898 s each on 16 vCPUs (AMD EPYC, Intel Xeon)."]}